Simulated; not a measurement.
{"formula": "Li2Pb9(P4O13)2(P2O7)2", "space_group": "P-1", "property": "Bader charges", "method": {"name": "r²SCAN, with Bader's analysis of the density", "program": "our DFT code", "known_error": "In our tests on over 100 crystals, our DFT code's and VASP's mean charges of an element differed by 0.01 e in the median, and by about 0.3 e at most, in perchlorates, where our DFT code's match a calculation with all the electrons."}, "notes": ["Sites are numbered by element in the order of the structure's list, and are given only where an element's atoms differ by 0.05 e or more.", "A Bader charge is not an oxidation state: in a salt it's usually smaller, and in an alloy it also counts how the atoms share the space.", "Our own script averages the atoms' charges, and gives any maximum of the density on a bond between two like atoms of a non-metal or metalloid to those atoms.", "The values leave out spin–orbit coupling.", "The remaining notes are on the crystal's structure and ground state.", "The gap in r²SCAN is typically 20 to 30% too narrow, by our tests.", "With spin–orbit coupling a gap in r²SCAN is usually too narrow, so it needn't be nearer the real one than the gap without."], "caution": "The crystal's structure or ground state is in some doubt; see the notes after the results.", "values": {"mean_charges_e": {"Li": 0.91, "Pb": 1.56, "P": 3.86, "O": -1.55}, "charges_of_unlike_sites_e": {"Pb1": 1.56, "Pb2": 1.57, "Pb3": 1.59, "Pb4": 1.53, "Pb5": 1.54, "O1": -1.53, "O2": -1.57, "O3": -1.61, "O4": -1.56, "O5": -1.51, "O6": -1.56, "O7": -1.55, "O8": -1.53, "O9": -1.53, "O10": -1.54, "O11": -1.61, "O12": -1.56, "O13": -1.53, "O14": -1.53, "O15": -1.62, "O16": -1.61, "O17": -1.54, "O18": -1.53, "O19": -1.54, "O20": -1.52}, "mean_basin_volumes_Å3": {"Li": 3.2, "Pb": 21.6, "P": 2.9, "O": 15.6}}, "structure": {"cell": {"a": 7.367, "b": 7.736, "c": 15.548, "alpha": 80.48, "beta": 85.95, "gamma": 79.95}, "sites": [["Li", "2i", -0.0053, 0.4811, 0.3101], ["Pb", "1a", 0, 0, 0], ["Pb", "2i", 0.1617, 0.9745, 0.2498], ["Pb", "2i", 0.2381, 0.6399, 0.4955], ["Pb", "2i", 0.3896, 0.3077, 0.0073], ["Pb", "2i", 0.4164, 0.6817, 0.751], ["P", "2i", 0.0348, 0.6045, 0.878], ["P", "2i", 0.1847, 0.0387, 0.5903], ["P", "2i", 0.2044, 0.6365, 0.1497], ["P", "2i", 0.2753, 0.2652, 0.4257], ["P", "2i", 0.3242, 0.042, 0.8411], ["P", "2i", 0.3894, 0.265, 0.6746], ["O", "2i", 0.0005, 0.1453, 0.6102], ["O", "2i", 0.0377, 0.659, 0.7801], ["O", "2i", 0.0398, 0.5845, 0.1], ["O", "2i", 0.0913, 0.3906, 0.4274], ["O", "2i", 0.1015, 0.2626, 0.0752], ["O", "2i", 0.1381, 0.6485, 0.2432], ["O", "2i", 0.1508, 0.9847, 0.8176], ["O", "2i", 0.204, 0.842, 0.6146], ["O", "2i", 0.2267, 0.5654, 0.9149], ["O", "2i", 0.2361, 0.8179, 0.1016], ["O", "2i", 0.2461, 0.0801, 0.4906], ["O", "2i", 0.2597, 0.4313, 0.6433], ["O", "2i", 0.3094, 0.088, 0.9329], ["O", "2i", 0.3275, 0.205, 0.3382], ["O", "2i", 0.3403, 0.0954, 0.6414], ["O", "2i", 0.3503, 0.2261, 0.7781], ["O", "2i", 0.3706, 0.4921, 0.1381], ["O", "2i", 0.4082, 0.7401, 0.3426], ["O", "2i", 0.4232, 0.3402, 0.4641], ["O", "2i", 0.5039, 0.0938, 0.1742]], "relaxed_in": "r²SCAN", "starting_structure": "a measured one from the Crystallography Open Database"}, "ground_state": {"method": "r²SCAN", "program": "our DFT code", "energy_above_hull_meV_per_atom": 3, "magnetic_order": "none"}, "notes_on_the_results": {"notes": ["The remaining notes are on the crystal's structure and ground state.", "The ground state's band edges weren't searched for again with spin–orbit coupling, so its gap with that may be too wide."]}, "run_times": {"this_property": ["Our DFT code, r²SCAN single point with Bader charges (63 atoms, 50 k-points): 76 s on 16 vCPUs (Intel Xeon)."]}}